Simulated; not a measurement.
{"formula": "Co2Pt2O7", "space_group": "Fd-3m", "property": "optical response and colour of a metal", "method": {"name": "r²SCAN+U (U = 2.3 eV on Co)", "program": "dft", "known_error": "In our tests on 21 metals, its reflectance near 633 nm missed the measured one by 4 percentage points in the median, but by 19 to 28 in copper, TiN and AuAl₂, and in an earlier test by 38 in VN."}, "notes": ["The spectrum is that of independent particles, without local fields or spin–orbit coupling. The free electrons' damping isn't calculated, but taken as 0.1 eV. The transitions between bands are smeared by 0.1 eV, and their lifetimes, which would smooth peaks and dips, are left out.", "A reflectance is a flat surface's at normal incidence, and the colour is that of its mirror reflection in daylight. They and ε are means over polarisations. The film is free-standing and has that mean ε, and the sunlight is AM1.5G. The sphere is far smaller than the wavelength, and a value for a range is a mean over photon energy. The dip is the lowest clear local minimum from 390 to 750 nm, and its place is only rough.", "These are the figures of the magnetic order that is given, and can change much with that order. The plasma energy and colour can be far off if the moments are false.", "The lowest plasmon is taken as the first energy at which ε₁ rises through zero with an ε₂ under 2, or under 5 if that zero is sharp.", "The remaining notes are on the crystal's structure and ground state.", "r²SCAN+U can choose the wrong magnetic order, or give one to a crystal that really has none."], "caution": "The crystal's structure or ground state is in some doubt; see the notes after the results.", "values": {"unscreened_plasma_energy_of_free_electrons_eV": 1.69, "lowest_plasmon_eV": null, "interband_onset_eV": null, "reflectance_percent": {"450 nm": 18, "550 nm": 13, "633 nm": 14, "650 nm": 16}, "permittivity_at_633_nm": {"ε1": 2.3, "ε2": 2.7}, "dip_in_reflectance": {"wavelength_nm": 590, "reflectance_percent": 12}, "interband_ε2": {"0.5 eV": 44, "0.75 eV": 20, "1 eV": 7.7, "1.25 eV": 4.7, "1.5 eV": 4.4, "2 eV": 2.4, "3 eV": 0.61, "5 eV": 12}, "colour_CIELAB": {"L*": 43, "a*": 5, "b*": -10, "C*": 12}, "sunlight_absorbed_by_an_opaque_piece_percent": 71, "daylight_through_a_10_nm_film_percent": 81, "absorption_of_a_small_sphere_in_water_um2_per_um3": {"400 to 700 nm": 6.5, "700 to 1350 nm": 15}, "mean_interband_ε2_from_800_to_2500_nm": 13}, "structure": {"origin_choice": 2, "cell": {"a": 9.71}, "sites": [["Co", "16c", 0, 0, 0], ["Pt", "16d", 0.5, 0.5, 0.5], ["O", "8a", 0.125, 0.125, 0.125], ["O", "48f", 0.4022, 0.125, 0.125]], "relaxed_in": "r²SCAN+U (U = 2.3 eV on Co)", "starting_structure": "a calculated one from the Alexandria database"}, "ground_state": {"method": "r²SCAN+U", "program": "dft", "energy_above_hull_meV_per_atom": 97, "magnetic_order": "ferromagnetic"}, "notes_on_the_results": {"notes": ["The mean ε₁ first rises through zero at 0.22 eV, but with an ε₂ of 40 that is too damped to count as a plasmon. The mean ε has no plasmon up to 24 eV.", "Up to 8 eV, the mean ε₂ of the transitions between bands has local peaks of 51 at 0.4 eV and 12 at 4.8 eV. It is already over 1 at 0.3 eV, the lowest energy that is looked at, so no onset is given. But it falls under 1 higher up. Counting only energies below 5 eV, it stays there longest from 2.54 eV, and that stretch ends at 3.17 eV.", "Between 0.5 and 5 eV, a small sphere of it in water absorbs with its most prominent peak at 1.13 eV, where its cross-section for each volume is 20 μm² per μm³ and ε is −2.0 + 5.6i. By 5 eV that cross-section has risen further, to 36. The sphere's plasmon needs ε₁ near −3.5 and a small ε₂.", "The remaining notes are on the crystal's structure and ground state.", "The Co ions lie on a symmetry axis and, by a rough count from the net moment, may have their d level partly filled, and no run started from a Jahn–Teller distortion that alternates from ion to ion. So r²SCAN+U could have missed a gap that needs such a distortion, or an order of the orbitals or charges.", "The crystal comes out as a metal with its U, which suits insulators: a U favours moments, and an order of charges or orbitals that would open a gap can be missed."]}, "run_times": {"this_property": ["r²SCAN+U single point with independent-particle optics (22 atoms, 8×8×8 k-mesh, 235 bands, k·p interpolation between the k-points, spin-polarised): 58 s on 16 vCPUs (AMD EPYC)."]}}